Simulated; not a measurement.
{"formula": "RbTmS2", "space_group": "R-3m", "property": "surface energy and band edges", "of": {"face": "(0 0 0 1)", "termination": "half a plane of Rb, with S at 2.35 Å beneath it as cut"}, "method": {"name": "r²SCAN+rVV10 on a slab, with HSE06 for the band edges that are marked so", "program": "our DFT code", "known_error": "In our tests on ten faces, ionisation energies were on average 0.4 eV off in HSE06 and 0.8 in r²SCAN, and up to 1.1 and 1.7 too low (MgO), and seven faces' affinities 0.3 and 0.4 eV off on average, and up to 0.9 and 1.2; the surface energy is untested."}, "notes": ["The cut leaves half of one plane on each side, and a face that ends in a whole plane can have very different values.", "The cut breaks 21.9 Rb–S (3.28 Å) bonds per nm², for the two new faces together.", "The band edges leave out the 4f levels of Tm, which may really lie in the gap and set the ionisation energy or the affinity.", "The slab is bare and stoichiometric. A learned potential (PET-OMat) chose its cut and starting positions, from which r²SCAN+rVV10 relaxed it, with its middle held. A reconstruction may have been missed.", "The remaining notes are on the crystal's structure and ground state.", "Tm is calculated as trivalent, with its 4f electrons held in the core, so their moment and levels are left out. Its PAW file is pslibrary's, regenerated with an added f projector that was set by agreement with VASP.", "Tm's empty 4f level may really lie below the conduction band, and narrow the gap.", "The gap in r²SCAN+rVV10 is usually too narrow, unless a real 4f level lies inside it."], "caution": "Some of these results are doubtful; see the notes after them.", "structure": {"cell": {"a": 3.978, "c": 22.794}, "sites": [["Rb", "3a", 0, 0, 0], ["Tm", "3b", 0, 0, 0.5], ["S", "6c", 0, 0, 0.2304]], "relaxed_in": "r²SCAN+rVV10", "starting_structure": "a measured one from the Crystallography Open Database", "slab": {"atoms": 24, "thickness_A": 22.8, "surface_cell": {"a": 3.98, "b": 6.89, "gamma": 90.0}}}, "values": {"surface_energy_J_per_m2": 0.67, "ionisation_energy_eV": 1.69, "electron_affinity_eV": -0.96, "ionisation_energy_hse06_eV": 2.02, "electron_affinity_hse06_eV": -1.22, "tensile_surface_stress_averaged_over_directions_N_per_m": 0.0, "outer_atoms_move_out_from_slab_middle_A": {"Rb": -0.32}}, "ground_state": {"method": "r²SCAN+rVV10", "program": "our DFT code", "energy_above_hull_meV_per_atom": 0, "magnetic_order_without_4f_moments": "none"}, "notes_on_the_results": {"notes": ["The ionisation energy lies outside the usual range, so it may be wrong.", "The slab's lowest empty level lies 1.3 eV below the crystal's conduction band. It isn't counted as a state of the face, since it is bound by under 0.7 eV, if at all, and so probably spreads into the vacuum."]}, "run_times": {"this_property": ["The learned potential PET-OMat, first guess at the structure, which DFT may not use (4 atoms): 9 s on 4 vCPUs (AMD EPYC).", "The learned potential PET-OMat, screening and relaxations of candidate slabs, 3 runs (at most 128 atoms): from 21 s (1 face) to 2.1 min (13 faces) on 16 vCPUs (AMD EPYC), summing to 3.2 min.", "Our DFT code, r²SCAN+rVV10 relaxation in a fixed cell, 6 runs (cell with vacuum): from 11 s (20 atoms, 10 k-points, 4 steps) to 38 s (56 atoms, 9 k-points, 4 steps) on 16 vCPUs, summing to 2.1 min.", "Our DFT code, r²SCAN+rVV10 single point, 6 runs (cell with vacuum): from 6 s (20 atoms, 18 k-points) to 23 s (56 atoms, 9 k-points) on 16 vCPUs (AMD EPYC), summing to 78 s.", "Our DFT code, r²SCAN+rVV10 single point, 6 runs: from 12 s (4 atoms, 162 k-points) to 37 s (20 atoms, 8 k-points, cell with vacuum) on 4 vCPUs (Intel Xeon), summing to 2.4 min.", "Our DFT code, r²SCAN+rVV10 single point with band energies, 3 runs (cell with vacuum): from 16 s (24 atoms, 18 k-points, bands at 26 k-points) to 45 s (56 atoms, 9 k-points, bands at 20 k-points) on 16 vCPUs (AMD EPYC), summing to 85 s.", "Our DFT code, r²SCAN+rVV10 single point with band energies, 2 runs (4 atoms, bands at 1 k-point): 7 s (100 k-points) and 7 s (81 k-points) on 4 vCPUs (Intel Xeon).", "Our DFT code, HSE06 single point with band energies (4 atoms, 100 k-points, bands at 2 k-points): 89 s on 16 vCPUs (AMD EPYC).", "Our DFT code, HSE06 single point, 3 runs (cell with vacuum): from 1.8 min (16 atoms, 8 k-points) to 25 min (40 atoms, 4 k-points) on 16 vCPUs, summing to 30 min.", "Together these used 11 vCPU-hours.", "These runs were for 3 cuts of its faces together."]}}